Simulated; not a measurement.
{"formula": "Cu2MgO4", "space_group": "I4_1/a", "property": "point defect", "of": {"defect": "Mg on Cu's site"}, "method": {"name": "r²SCAN supercell at one k-point, searched from several starting structures in PBEsol, relaxed in VASP, given its energies by single points in our DFT code, corrected for its size, and set against HSE06's band edges", "program": "VASP 6.6.1 for the supercells' structures, with our DFT code for their energies, our DFT code for the band edges and the permittivity, and pydefect 0.10.1 for the correction", "known_error": "This sort of defect wasn't checked systematically, but donors' levels deeper than 0.1 eV were 0.4 eV from measured ones on average, and anion vacancies' 0.6 eV; formation energies were 0.5 eV off for Schottky and Frenkel pairs, nearly all in halides, and a like calculation of neutral oxygen vacancies was 0.8 eV off. All those tests but the oxygen vacancies' had VASP's energies for the supercells, and not our DFT code's. The cells weren't relaxed again in our DFT code, which would usually change the energies only slightly."}, "notes": ["Charges from +1 to −1 were calculated, in a supercell of 84 atoms whose images lie 9.7 Å apart. There, at one mean-value k-point, away from Γ, VASP relaxed eight defect structures with PBEsol, and then, with r²SCAN, the best at each charge that the defect held. A relaxation stops, often at its first step in the second functional, once it is predicted to gain under 4 meV more in the first or 8 meV in the second, and that gain is counted. One that runs out of steps may have up to 50 meV left. The size correction (after Kumagai and Oba) uses a static permittivity of 11 to 24 by axis.", "This Mg has no valence electron left to give once the defect's charge is −1, so at +1 the further holes are on the host's atoms. Only the nearest neighbours are listed, so longer bonds may be left out.", "The remaining notes are on the crystal's structure and ground state.", "In our tests on oxides and fluorides of Cu or Ag that is beyond divalent, the gap in r²SCAN was typically 45 to 65% narrower than HSE06's, which may itself be too wide."], "caution": "Some of these results are doubtful; see the notes after them.", "structure": {"origin_choice": 2, "cell": {"a": 5.368, "c": 9.313}, "sites": [["Cu", "8c", 0, 0, 0], ["Mg", "4b", 0, 0.25, 0.625], ["O", "16f", 0.1569, 0.0468, 0.8272]], "relaxed_in": "r²SCAN", "starting_structure": "a calculated one from the Materials Project"}, "values": {"host_band_gap_eV": 2.12, "stable_charges": [1, -1], "transition_levels": [{"charges": "+1/-1", "above_valence_band_eV": 1.14, "below_conduction_band_eV": 0.98}], "formation_energy_with_fermi_level_at_valence_band_top_eV": {"+1": 1.5, "-1": 3.77}, "formation_energy_with_fermi_level_in_mid_gap_eV": 2.56, "growth_for_these_energies": {"chemical_potentials_from_elements_at_0_K_eV": {"Mg": -5.95, "Cu": -1.56}, "in_equilibrium_with": ["the phases into which the crystal would decompose, in its place", "solid Cu₃O₄ (structure by analogy)", "solid MgO from the Materials Project"]}}, "ground_state": {"method": "r²SCAN", "program": "our DFT code", "energy_above_hull_meV_per_atom": 12, "magnetic_order": "none"}, "notes_on_the_results": {"notes": ["Aligned by the mean electrostatic potential, HSE06's valence-band top lies 0.93 eV below r²SCAN's, and its conduction-band bottom 0.33 eV above r²SCAN's, whose gap is 0.86 eV with the supercell's settings. Unless it is said below, a deep level stays put while those edges move, so its depth changes by that edge's shift.", "The formation energies and levels are from single points in our DFT code with r²SCAN, at the same k-point, on the structures that VASP relaxed: the perfect cell's and the defect's at charges of +1, 0 and −1. The elements' energies are our DFT code's too, as the chemical potentials are. The structures, the spins and the orbitals that decide which states count are VASP's. So are r²SCAN's own gap and band edges above.", "The level (+1/−1) takes more than one electron at once (negative U), and there the charge 0 lies 0.70 eV higher.", "At a charge of −1, it has 4 O at 1.94 to 1.97 Å, where Cu had 4 O at 1.83 Å. At a charge of +1, it has 5 O at 1.85 to 2.08 Å, where Cu had 4 O at 1.83 Å, and lies 0.5 Å off the site, and one O atom has moved 0.8 Å off its site, and two O have formed a bond of 1.55 Å.", "By these energies the crystal can't form from O₂ at 1000 K and 1 bar (−1.10 eV for O), so, of the growths that its competing phases allow, the one that needs the least of that gas is taken, whether or not it is the best. These energies put the crystal 10 meV per atom above its competing phases of other formulas, which is within the functional's error, so it is taken as level with them, which narrows the chemical potentials' range or fixes them.", "Not every starting structure settled in the search for a distortion that traps an electron at a charge of +1, so a lower state at a charge of 0 may have been missed.", "These further numbers aren't settled. At a charge of 0 the search for a trapped electron found one that is bound by 0.50 eV, but its level reached the gap's other edge, where this method can't follow it. The distortion that traps the electron costs 0.48 eV, so that its light would peak at 1.13 eV.", "These numbers aren't settled, and are only for information. With the Fermi level at the valence-band top, the formation energy came out at 3.33 eV at a charge of 0.", "The remaining notes are on the crystal's structure and ground state.", "The crystal's relaxation moved far from the starting structure."]}, "run_times": {"this_property": ["Our DFT code, r²SCAN single point, 5 runs: from 6 s (14 atoms, 75 k-points) to 46 s (84 atoms, 1 k-point, spin-polarised) on 4 vCPUs, summing to 2.1 min.", "Our DFT code, HSE06 single point with band energies (14 atoms, 5×5×5 k-mesh, bands at 1 k-point): 52 s on 16 vCPUs (AMD EPYC).", "Our DFT code, r²SCAN single point with band energies (14 atoms, 128 k-points, bands at 4 k-points): 9 s on 4 vCPUs (AMD EPYC).", "Our DFT code, r²SCAN DFPT Γ-point phonons, permittivity and Born charges with their ground state (14 atoms, 6×6×6 k-mesh, further k-points of its own for the field's response): 41 s on 16 vCPUs (AMD EPYC).", "pydefect, finite-size charge corrections, 10 runs: 2 to 4 s each on 4 vCPUs (AMD EPYC), summing to 31 s.", "Its runs, timed or not, include those on the perfect crystal, and any on an element, but not those behind its hull of competing phases."]}}